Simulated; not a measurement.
{"formula": "As", "space_group": "R-3m", "property": "relaxed structure and ground state", "method": {"name": "rVV10", "program": "VASP 6.6.1", "in_general": "The crystal is relaxed with density functional theory in VASP, a plane-wave PAW code, using rVV10, a nonlocal van der Waals functional, with spin. DFT starts from a learned potential's guess (PET-MAD or PET-OMat) where that lies near the starting structure, and from the starting structure too where the guess goes far. A few collinear magnetic orders are tried wherever a moment survives, and the relaxation keeps the starting symmetry unless such an order lowers it. All this is at 0 K, for perfectly ordered crystals, without zero-point energy, spin–orbit coupling or a Hubbard U. VASP gives the energies, forces and stresses, and our own optimiser moves the atoms and the cell, with the stress corrected for the finite cutoff."}, "notes": ["Formation energy: 0.000 eV per atom, from grey As (space group R-3m)."], "structure": {"cell": {"a": 3.842, "c": 11.149}, "sites": [["As", "6c", 0, 0, 0.2252]], "relaxed_in": "rVV10", "starting_structure": "a measured one from the Crystallography Open Database", "before_relaxation": {"space_group": "R-3m", "cell": {"a": 3.76, "c": 10.547}, "sites": [["As", "6c", 0, 0, 0.2271]]}}, "values": {"volume_Å3_per_atom": 23.76, "density_g_per_cm3": 5.24, "formation_energy_eV_per_atom": 0.0, "band_gap_eV": 0.0, "magnetic_order": "none"}, "measured": ["Measured at 299 K: a = 3.760 Å and c = 10.547 Å (Schiferl and Barrett, Journal of Applied Crystallography, 1969; COD 9009652). The relaxed volume is 10.4% larger. In the measured cell, the relaxed fractional coordinates put every atom within 0.02 Å of its measured place."], "notes_on_the_results": {"notes": ["Relaxed As: space group R-3m, 2 atoms in the primitive cell, 23.76 Å³ per atom, 5.24 g/cm³", "Neighbours: As has 3 As at 2.57 Å.", "The strongest bonds, judged by their lengths, form layers, and the shortest contact between those is As–As at 3.28 Å.", "DFT ends in this structure both from the starting structure and from a learned potential's guess.", "Magnetism: no moments survive from a start with parallel spins.", "Band gap (rVV10): none, as the valence and conduction bands overlap, by at least 0.58 eV. The density of states at the Fermi level, averaged over about 0.1 eV, is 0.12 per eV per atom."]}, "run_times": {"this_calculation": ["VASP, rVV10 single point, 2 runs (2 atoms, spin-polarised, light settings): 12 s (100 k-points) and 24 s (108 k-points) on 16 vCPUs (AMD EPYC).", "The learned potential PET-OMat, finite-difference Hessian to precondition DFT's relaxation, 6 runs (2 atoms): 8 to 10 s each on 4 vCPUs (AMD EPYC), summing to 54 s.", "VASP, rVV10 relaxation, 6 runs (2 atoms): from 26 s (100 k-points, 3 steps) to 2.1 min (196 k-points, 10 steps) on 16 vCPUs, summing to 7.3 min.", "VASP, rVV10 single point with band energies (2 atoms, 1,024 k-points, bands at 1,239 k-points): 74 s on 16 vCPUs (AMD EPYC).", "Together these used 2.5 vCPU-hours."]}}